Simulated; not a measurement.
{"formula": "YB3O6", "space_group": "Ibam", "property": "dielectric response", "method": {"name": "r²SCAN perturbation theory, at 0 K", "program": "dft", "known_error": "In our tests against measurements, in r²SCAN, electronic permittivities of main-group and closed-shell compounds were typically 4% too high (65 crystals), and static ones under 20 were 4% off (85, mostly measured at room temperature)."}, "notes": ["The indices and the reflectance, at normal incidence, hold well below the gap and above the vibrations, and the polarisability is by Clausius and Mossotti's relation. A single permittivity is a mean over directions, and the single index and the reflectance follow from the mean electronic permittivity. The principal indices are listed lowest first, and the birefringence is their spread.", "Tensors have x along a and y in the plane of a and b, and a Born tensor is that of the atom at its site's listed position, with a row for each direction of the field. An element's sites are numbered in the structure's order.", "The listed frequencies are harmonic, at Γ and transverse, with each degenerate set given once. Stability away from Γ wasn't calculated.", "The remaining notes are on the crystal's structure and ground state.", "The gap in r²SCAN is typically 20 to 30% too narrow, by our tests."], "values": {"static_permittivity": 8.22, "electronic_permittivity": 3.06, "ionic_permittivity": 5.15, "refractive_index": 1.75, "principal_refractive_indices": [1.727, 1.754, 1.769], "birefringence": 0.042, "reflectance_below_the_gap": 0.074, "electronic_polarisability_Å3_per_formula_unit": 9.53, "static_permittivity_tensor": [[7.38, 0, 0], [0, 8.42, 0], [0, 0, 8.85]], "electronic_permittivity_tensor": [[2.98, 0, 0], [0, 3.08, 0], [0, 0, 3.13]], "born_charges_e": [{"site": "Y", "mean": 3.84, "tensor": [[3.99, 0, 0], [0, 3.47, 0], [0, 0, 4.07]]}, {"site": "B1", "mean": 2.66, "tensor": [[2.79, 0, 0], [0, 2.53, 0], [0, 0, 2.67]]}, {"site": "B2", "mean": 2.32, "tensor": [[1.18, 0.56, 0], [0.54, 3.03, 0], [0, 0, 2.74]]}, {"site": "O1", "mean": -1.88, "tensor": [[-1.23, -0.42, 0], [-0.41, -2.54, 0], [0, 0, -1.86]]}, {"site": "O2", "mean": -1.85, "tensor": [[-1.67, 0.09, 0.07], [0, -1.75, -0.77], [0.02, -0.81, -2.12]]}], "infrared_active_frequencies_cm-1": [164, 183, 232, 238, 246, 267, 324, 370, 501, 553, 568, 591, 668, 772, 799, 931, 934, 1070, 1124, 1170, 1379, 1387], "permittivity_that_each_adds": [0.43, 1.06, 0.13, 0.72, 1.13, 0.01, 0.01, 0.07, 0.06, 0.0, 0.23, 0.05, 0.09, 0.0, 0.11, 0.25, 0.14, 0.16, 0.06, 0.22, 0.2, 0.02], "other_optical_frequencies_cm-1": [53, 116, 134, 174, 180, 221, 226, 239, 256, 267, 314, 357, 386, 390, 444, 506, 536, 537, 553, 629, 636, 671, 762, 768, 768, 814, 943, 979, 1073, 1096, 1211, 1237, 1344, 1403, 1418], "highest_polar_longitudinal_frequency_cm-1": 1544}, "structure": {"cell": {"a": 6.062, "b": 8.327, "c": 7.759}, "sites": [["Y", "4a", 0, 0, 0.25], ["B", "4b", 0.5, 0, 0.25], ["B", "8j", 0.1199, 0.3142, 0], ["O", "8j", 0.0664, 0.1588, 0], ["O", "16k", 0.1529, 0.3997, 0.1519]], "relaxed_in": "r²SCAN", "starting_structure": "a calculated one from the Materials Project"}, "ground_state": {"method": "r²SCAN", "program": "dft", "energy_above_hull_meV_per_atom": 0, "magnetic_order": "none"}, "notes_on_the_results": {"notes": ["Of the 5.15 that the ions add to the mean permittivity, 1.13 comes from the vibration at 246 cm⁻¹ (kinetic energy 57% Y and 33% O), 1.06 from that at 183 cm⁻¹ (48% Y, 40% O and 12% B) and 0.72 from that at 238 cm⁻¹ (71% O and 24% Y). The lowest vibration that adds 0.1 or more is at 164 cm⁻¹ (57% O and 35% Y), and adds 0.43. The polar vibrations' mean frequency, weighted by what each adds and taken over inverse squares, is 247 cm⁻¹.", "The lowest optical vibration's kinetic energy is 52% Y and 43% O, and the highest one's 72% B and 28% O.", "The structure's symmetry forbids piezoelectricity.", "The remaining notes are on the crystal's structure and ground state.", "The crystal's relaxation began in space group C2/c with 20 atoms in the primitive cell, and ended within 0.03 Å of the higher symmetry of space group Ibam."]}, "run_times": {"this_property": ["r²SCAN DFPT Γ-point phonons, permittivity and Born charges with their ground state (20 atoms, 45 k-points, further k-points of its own for the field's response): 19 s on 16 vCPUs (AMD EPYC)."]}}